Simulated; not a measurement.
{"formula": "Cs2TeBr6", "space_group": "Fm-3m", "property": "relaxed structure and ground state", "method": {"name": "rev-vdW-DF2", "program": "VASP 6.6.1", "in_general": "The crystal is relaxed with density functional theory in VASP, a plane-wave PAW code, using rev-vdW-DF2, a nonlocal van der Waals functional, with spin. DFT starts from a learned potential's guess (PET-MAD or PET-OMat) where that lies near the starting structure, and from the starting structure too where the guess goes far. A few collinear magnetic orders are tried wherever a moment survives, and the relaxation keeps the starting symmetry unless such an order lowers it. All this is at 0 K, for perfectly ordered crystals, without zero-point energy, spin–orbit coupling or a Hubbard U. VASP gives the energies, forces and stresses, and our own optimiser moves the atoms and the cell, with the stress corrected for the finite cutoff."}, "values": {"volume_Å3_per_atom": 35.98, "density_g_per_cm3": 4.48, "formation_energy_eV_per_atom": -1.139, "band_gap_eV": 1.85, "least_direct_gap_eV": 2.13, "magnetic_order": "none"}, "structure": {"cell": {"a": 10.9}, "sites": [["Cs", "8c", 0.25, 0.25, 0.25], ["Te", "4a", 0, 0, 0], ["Br", "24e", 0.2509, 0, 0]], "relaxed_in": "rev-vdW-DF2", "starting_structure": "a measured one from the Crystallography Open Database", "before_relaxation": {"space_group": "Fm-3m", "cell": {"a": 10.873}, "sites": [["Cs", "8c", 0.25, 0.25, 0.25], ["Te", "4a", 0, 0, 0], ["Br", "24e", 0.2486, 0, 0]]}}, "measured": ["Measured at an unlisted temperature: a = 10.873 Å (Zeitschrift für Naturforschung B 42, 1273, 1987; COD 7222860). The relaxed volume is 0.8% larger. In the measured cell, the relaxed fractional coordinates put every atom within 0.03 Å of its measured place."], "notes_on_the_results": {"notes": ["Relaxed Cs₂TeBr₆: space group Fm-3m, 9 atoms in the primitive cell, 35.98 Å³ per atom, 4.48 g/cm³", "Neighbours: Cs has 12 Br at 3.85 Å [CsBr₁₂ cuboctahedron]. Te has 6 Br at 2.74 Å [TeBr₆ octahedron]. Br has 1 Te at 2.74 Å and 4 Cs at 3.85 Å.", "Formation energy: −1.139 eV per atom, from bcc Cs (space group Im-3m), trigonal Te (space group P3_121) and solid Br₂ (space group Cmce).", "Magnetism: no moments survive from a start with parallel spins.", "Band gap (rev-vdW-DF2): 1.85 eV, indirect, from W to L. The least direct gap is 2.13 eV, at L."]}, "run_times": {"this_calculation": ["VASP, rev-vdW-DF2 single point (9 atoms, 16 k-points, spin-polarised, light settings): 33 s on 16 vCPUs (Intel Xeon).", "The learned potential PET-OMat, finite-difference Hessian to precondition DFT's relaxation, 2 runs (9 atoms): 12 s each on 4 vCPUs (AMD EPYC).", "VASP, rev-vdW-DF2 relaxation, 2 runs (9 atoms): 49 s (4×4×4 k-mesh, 3 steps) and 2.6 min (16 k-points, 4 steps) on 16 vCPUs.", "VASP, rev-vdW-DF2 single point with band energies (9 atoms, 3×3×3 k-mesh, bands at 33 k-points): 90 s on 16 vCPUs (AMD EPYC).", "Together these used 89 vCPU-minutes."]}}